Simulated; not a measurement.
{"formula": "Tl3Ce2MnS6", "space_group": "C2/m", "property": "electric field gradients and quadrupole couplings", "method": {"name": "r²SCAN+rVV10", "program": "dft", "known_error": "In our tests on 74 crystals, none a known magnet or with a U, 83 quadrupole couplings lay typically 10% from the measured ones, but small ones can be far off, and in four salts with nearly degenerate d orbitals Fe's Mössbauer splittings were mostly 1.6 to 3 times too large."}, "notes": ["The gradients are for atoms at rest. Vzz is the tensor's principal value of largest size. A coupling is the size of eQVzz/h, for the isotope's tabulated quadrupole moment Q (Stone, IAEA, INDC(NDS)-0833, 2021). A site's number counts its element's sites in the structure's order.", "Spin–orbit coupling is left out, which can move the gradients at and beside Tl and Ce. In our tests it moved some heavy elements' by next to nothing, and Bi's in Bi₂Se₃ by over half.", "We haven't compared a gradient at Tl1 and Tl2 with measurement, so the known error doesn't cover it.", "The gradients are those of the magnetic state, whose order, uneven filling of the orbitals or slight distortion can give a site a gradient or an asymmetry that the structure's symmetry forbids. Where it makes a site's atoms differ, the largest is given. An NQR line leaves out the hyperfine field of that order, which would split it.", "The remaining notes are on the crystal's structure and ground state.", "r²SCAN leaves the 4f electron of trivalent Ce at the Fermi level, which can make an insulator a metal. A partly filled 4f shell has several states in r²SCAN, and a calculation can end in one that is up to 0.1 eV per atom above the lowest.", "Without a U, r²SCAN+rVV10 can turn an insulating sulfide or selenide with moments into a metal, as r²SCAN did GaV₄S₈ in our tests, though most such metals had no gap in HSE06 either.", "r²SCAN+rVV10 can give a metal moments that are too large, or that the real one lacks, and can choose the wrong order."], "caution": "The crystal's structure or ground state is in some doubt; see the notes after the results.", "structure": {"cell": {"a": 6.922, "b": 11.965, "c": 7.784, "beta": 107.28}, "sites": [["Tl", "2a", 0, 0, 0], ["Tl", "4g", 0, 0.3318, 0], ["Ce", "4h", 0, 0.1666, 0.5], ["Mn", "2d", 0, 0.5, 0.5], ["S", "4i", 0.2455, 0, 0.7017], ["S", "8j", 0.2259, 0.3402, 0.6976]], "relaxed_in": "r²SCAN+rVV10", "starting_structure": "a calculated one from the Alexandria database"}, "values": {"sites": {"Tl1": {"Vzz_1e21_V_per_m2": -8.33, "asymmetry": 0.05}, "Tl2": {"Vzz_1e21_V_per_m2": -8.11, "asymmetry": 0.01}, "Ce": {"Vzz_1e21_V_per_m2": null}, "Mn": {"Vzz_1e21_V_per_m2": 0.77, "asymmetry": 0.5, "Vzz_axis": "at 71° to its shortest bond (to S)", "isotope": "55Mn", "quadrupole_coupling_size_MHz": 6.18, "highest_NQR_line_MHz": 1.78}, "S1": {"Vzz_1e21_V_per_m2": 2.81, "asymmetry": 0.65, "isotope": "33S", "quadrupole_coupling_size_MHz": 4.72, "highest_NQR_line_MHz": 2.52}, "S2": {"Vzz_1e21_V_per_m2": 2.8, "asymmetry": 0.63, "isotope": "33S", "quadrupole_coupling_size_MHz": 4.7, "highest_NQR_line_MHz": 2.5}}}, "ground_state": {"method": "r²SCAN+rVV10", "program": "dft", "energy_above_hull_meV_per_atom": 38, "magnetic_order": "antiferromagnetic", "kind_of_order_is_decided_in_this_method": false}, "notes_on_the_results": {"notes": ["In 10²¹ V/m², Vzz comes out as +5.14 (asymmetry 0.07) at Ce. That isn't given as a value, since the f shell may be partly filled, and this calculation can't be relied on for which of its orbitals are filled.", "By Löwdin's projections, Mn's d orbitals hold 5.31 electrons, and dxy + dx²−y² − (dxz + dyz)/2 − dz² is +0.02, with z along the axis of Vzz. These counts move charge from anions to cations, so they compare only between sites with like neighbours, and to about 0.03 electron. A positive imbalance makes Vzz more positive, but uneven p orbitals, which aren't counted, often outweigh it.", "At Tl1, Tl2, S1 and S2, a coarser mesh of k-points may change the gradient by up to a quarter, or by 0.04 × 10²¹ V/m² where it is small.", "The remaining notes are on the crystal's structure and ground state.", "The magnetic order is undecided, since the lowest states are too close to rank with confidence.", "The ground state's Fermi level lies less than 0.1 eV above a gap of about 0.5 eV, with 2 electrons between them for every 24 atoms, and less than 0.1 eV below a gap of about 0.6 eV, with 2 holes between them for every 24 atoms."]}, "run_times": {"this_property": ["r²SCAN+rVV10 single point with electric field gradients, 2 runs (24 atoms, spin-polarised): 9.8 min (168 k-points) and 18 min (336 k-points) on 16 vCPUs (Intel Xeon).", "r²SCAN+rVV10 single point (24 atoms, 180 k-points, spin-polarised): 11 min on 16 vCPUs (Intel Xeon).", "Together these used 10 vCPU-hours."]}}